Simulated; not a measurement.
{"formula": "Ca8Zn4Ge5Si3O28", "space_group": "P1", "property": "effective masses", "method": {"name": "r²SCAN without spin–orbit coupling or phonons, as the bare bands' conductivity masses, averaged over each edge's carriers at 300 K", "program": "The DFT code and BoltzTraP2 26.3.1", "known_error": "We have no test on bands as narrow as its holes', whose masses depend strongly on the functional, and whose real carriers often hop as small polarons, while in our tests the electrons' masses of 12 semiconductors were 8% off HSE06's."}, "notes": ["A carrier's mass is the harmonic mean over directions.", "The distance to the next band is the least at one k-point, among the states within 0.1 eV of the edge.", "A density-of-states mass gives the effective density of states at 300 K, and can lie under the conductivity mass where a band isn't parabolic.", "Coordinates of k are in the reciprocal axes of the conventional cell.", "The remaining notes are on the crystal's structure and ground state.", "The gap in r²SCAN is typically 20 to 30% too narrow, by our tests."], "structure": {"cell": {"a": 7.921, "b": 9.027, "c": 9.399, "alpha": 66.4, "beta": 89.84, "gamma": 89.97}, "sites": [["Ca", "1a", 0, 0, 0], ["Ca", "1a", 0.0653, 0.5051, 0.4974], ["Ca", "1a", 0.2044, 0.2515, 0.2708], ["Ca", "1a", 0.3651, 0.6603, 0.6778], ["Ca", "1a", 0.5008, 0.412, 0.4417], ["Ca", "1a", 0.563, 0.9114, 0.9435], ["Ca", "1a", 0.7046, 0.1603, 0.1765], ["Ca", "1a", 0.8627, 0.7597, 0.7625], ["Zn", "1a", 0.1929, 0.6291, 0.0848], ["Zn", "1a", 0.3778, 0.2851, 0.8585], ["Zn", "1a", 0.691, 0.7867, 0.3605], ["Zn", "1a", 0.8748, 0.1296, 0.583], ["Ge", "1a", 0.0515, 0.4291, 0.8937], ["Ge", "1a", 0.2372, 0.0844, 0.6784], ["Ge", "1a", 0.3288, 0.8311, 0.2661], ["Ge", "1a", 0.7358, 0.3308, 0.7631], ["Ge", "1a", 0.8269, 0.585, 0.1777], ["Si", "1a", 0.0114, 0.9291, 0.3894], ["Si", "1a", 0.5119, 0.4848, 0.0534], ["Si", "1a", 0.5533, 0.9861, 0.5533], ["O", "1a", 0.006, 0.7608, 0.5389], ["O", "1a", 0.0242, 0.498, 0.2444], ["O", "1a", 0.0396, -0.0012, 0.7461], ["O", "1a", 0.0522, 0.2486, 0.0543], ["O", "1a", 0.1089, 0.6139, 0.8999], ["O", "1a", 0.186, 0.4244, 0.7469], ["O", "1a", 0.2071, 0.9703, 0.3172], ["O", "1a", 0.2221, 0.8268, 0.1057], ["O", "1a", 0.2365, 0.2686, 0.5171], ["O", "1a", 0.3308, 0.6459, 0.4257], ["O", "1a", 0.3419, 0.0867, 0.8407], ["O", "1a", 0.359, 0.9439, 0.6286], ["O", "1a", 0.3852, 0.4878, 0.1904], ["O", "1a", 0.4619, 0.3184, 0.0346], ["O", "1a", 0.5076, 0.6532, 0.9041], ["O", "1a", 0.5258, 0.9175, 0.1968], ["O", "1a", 0.5389, 0.4144, 0.6922], ["O", "1a", 0.5571, 0.1529, 0.402], ["O", "1a", 0.6045, 0.8185, 0.5371], ["O", "1a", 0.6785, 0.9923, 0.6893], ["O", "1a", 0.7057, 0.4432, 0.1295], ["O", "1a", 0.7221, 0.5887, 0.3398], ["O", "1a", 0.7362, 0.1464, 0.9244], ["O", "1a", 0.8272, 0.7696, 0.017], ["O", "1a", 0.8439, 0.478, 0.8127], ["O", "1a", 0.8481, 0.3272, 0.6046], ["O", "1a", 0.8862, 0.9247, 0.2529], ["O", "1a", 0.9611, 0.0956, 0.408]], "relaxed_in": "r²SCAN", "starting_structure": "a calculated one from the Materials Project"}, "values": {"electron_mass_mₑ": 0.44, "electron_masses_by_direction_mₑ": {"at 16° from [110]": 0.42, "at 15° from [1−10]": 0.43, "at 11° from [01−1]": 0.48}, "electron_density_of_states_mass_mₑ": 0.43, "effective_density_of_conduction_states_at_300_K_per_cm3": 7.1e+18, "conduction_bottom_at": "Γ", "distance_to_the_next_conduction_band_eV": 1.65, "hole_mass_mₑ": 7.4, "hole_masses_by_direction_mₑ": {"at 8° from [01−1]": 4.2, "at 13° from [1−1−1]": 11, "at 15° from a": 14}, "hole_density_of_states_mass_mₑ": 6.3, "effective_density_of_valence_states_at_300_K_per_cm3": 3.9e+20, "valence_top_at": "zone-boundary point k = (0, 0.5, 0.5)", "distance_to_the_next_valence_band_eV": 0.01}, "ground_state": {"method": "r²SCAN", "program": "dft", "energy_above_hull_meV_per_atom": 3, "magnetic_order": "none"}, "run_times": {"this_property": ["r²SCAN single point with band energies, 5 runs (48 atoms, 3×3×3 k-mesh): from 60 s (bands at 50 k-points) to 4.3 min (bands at 320 k-points) on 16 vCPUs (AMD EPYC), summing to 16 min.", "BoltzTraP2, band interpolation and Boltzmann transport (48 atoms, 9 bands, 571 irreducible k-points): 6 s on 4 vCPUs (AMD EPYC).", "Together these used 4.4 vCPU-hours."]}}